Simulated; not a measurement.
{"formula": "Ca6Ga2O", "space_group": "P2_1/c", "property": "surface energy and work function", "of": {"face": "(0 1 0)", "termination": "Ca, with Ca at 0.16 Å and Ga at 1.21 Å beneath it as cut"}, "method": {"name": "r²SCAN on a slab", "program": "dft", "known_error": "In our r²SCAN tests on four faces of Fe and Ni, work functions were 0.25 to 1.0 eV too low, and Fe's mean surface energy matched measurement; other magnets' are untested."}, "notes": ["The slab was started in the crystal's magnetic order, and no other was tried at the face.", "The surface stress is rough: in our test on one face of a metal, it went from 0.8 to 1.9 N/m with the mesh and the thickness.", "The cut breaks 8.9 Ca–Ga (3.15 to 3.29 Å) and 3.0 Ca–O (2.42 Å) bonds per nm², for the two new faces together.", "The slab is bare and stoichiometric. A learned potential (PET-OMat) chose its cut and starting positions, from which r²SCAN relaxed it. A reconstruction may have been missed, and no other thickness was tried.", "The remaining notes are on the crystal's structure and ground state.", "r²SCAN can give a metal moments that are too large, or that the real one lacks, and can choose the wrong order."], "caution": "The crystal's structure or ground state is in some doubt; see the notes after the results.", "values": {"surface_energy_J_per_m2": 0.54, "work_function_eV": 2.37, "tensile_surface_stress_averaged_over_directions_N_per_m": 0.7, "outer_atoms_move_out_from_slab_middle_A": {"Ca": -0.23}}, "structure": {"cell": {"a": 6.897, "b": 7.067, "c": 11.92, "beta": 125.09}, "sites": [["Ca", "4e", 0.1593, 0.0142, 0.2397], ["Ca", "4e", 0.2368, 0.7207, 0.0415], ["Ca", "4e", 0.3228, 0.1986, 0.0422], ["Ga", "4e", 0.2643, 0.0495, 0.7499], ["O", "2a", 0, 0, 0]], "relaxed_in": "r²SCAN", "starting_structure": "a calculated one from the Alexandria database", "slab": {"atoms": 36, "thickness_A": 14.1, "surface_cell": {"a": 6.9, "b": 9.75, "gamma": 90.3}}}, "ground_state": {"method": "r²SCAN", "program": "dft", "energy_above_hull_meV_per_atom": 63, "magnetic_order": "ferromagnetic", "kind_of_order_is_decided_in_this_method": false}, "notes_on_the_results": {"notes": ["The remaining notes are on the crystal's structure and ground state.", "The magnetic order is undecided, since a rougher run with opposed spins, which are slight within the atomic spheres, ended near or below parallel spins and wasn't followed up."]}, "run_times": {"this_property": ["The learned potential PET-OMat, first guess at the structure, which DFT may not use (18 atoms): 12 s on 4 vCPUs (AMD EPYC).", "The learned potential PET-OMat, screening and relaxations of candidate slabs, 3 runs (at most 96 atoms): from 81 s (1 face) to 8.2 min (13 faces) on 16 vCPUs (AMD EPYC), summing to 12 min.", "r²SCAN relaxation in a fixed cell, 4 runs (spin-polarised, cell with vacuum): from 5.8 min (36 atoms, 24 k-points, 5 steps) to 17 min (72 atoms, 18 k-points, 8 steps) on 16 vCPUs, summing to 49 min.", "r²SCAN relaxation in a fixed cell (72 atoms, 18 k-points, spin-polarised, cell with vacuum, 8 steps): 46 s on one H100 GPU.", "r²SCAN single point, 8 runs (spin-polarised): from 1.9 min (18 atoms, 480 k-points) to 12 min (72 atoms, 32 k-points, cell with vacuum) on 16 vCPUs (AMD EPYC), summing to 40 min.", "r²SCAN single point (18 atoms, 480 k-points, spin-polarised): 8 s on one H100 GPU.", "r²SCAN relaxation in a fixed cell, with its SCF unconverged, 2 runs (72 atoms, 18 k-points, spin-polarised, cell with vacuum): 2.1 to 5.0 h each on 16 vCPUs.", "r²SCAN relaxation in a fixed cell, out of memory (72 atoms, 18 k-points, spin-polarised, cell with vacuum): 7 s on 32 vCPUs (Intel Xeon).", "Together these used 141 vCPU-hours and 54 s of an H100.", "These runs were for 5 cuts of its faces together."]}}